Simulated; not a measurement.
{"formula": "Cu3P11", "space_group": "Cm", "property": "spontaneous polarisation and its reversal", "method": {"name": "r²SCAN, with a search for a non-polar structure from which the Berry phase could be followed, at 0 K", "program": "The DFT code, with our own scripts for that search", "known_error": "In our tests on eight crystals a second program repeated the reference's energy within about 4 meV per atom, but those references all had sound paths to their crystals, and lay less than 200 meV per atom above them."}, "notes": ["The reference was relaxed with its symmetry held, and is given with its own axes, origin and order of sites.", "The search went on to far references, which take a large shear, or a shift of over 1.2 Å for some atom or 0.56 Å as a root mean square.", "Of two far references that were found, DFT was given only the one that a learned potential, PET-OMat, chose after relaxing each itself. No value here is the potential's.", "References were sought only in the crystal's primitive cell. An antipolar order that needs a larger cell wasn't tried, and could lie far lower, even below the crystal."], "caution": "Some of these results are doubtful; see the notes after them.", "values": {"spontaneous_polarisation_μC_per_cm2": null, "switching_barrier_upper_bound_meV_per_atom": null, "polar_well_depth_upper_bound_meV_per_atom": null, "ideal_switching_field_upper_bound_MV_per_cm": null, "reference_energy_above_the_crystal_meV_per_atom": 141, "reference_structure": {"space_group": "C2/m", "cell": {"a": 12.27, "b": 7.415, "c": 5.849, "beta": 115.38}, "sites": [["Cu", "2a", 0, 0, 0], ["Cu", "4i", 0.2954, 0, 0.7046], ["P", "2b", 0, 0.5, 0], ["P", "4i", 0.2076, 0, 0.279], ["P", "8j", 0.0268, 0.2559, 0.7039], ["P", "8j", 0.218, 0.2502, 0.7966]]}}, "structure": {"cell": {"a": 12.616, "b": 7.239, "c": 6.336, "beta": 119.44}, "sites": [["Cu", "2a", 0, 0, 0], ["Cu", "2a", 0.2878, 0, 0.5656], ["Cu", "2a", 0.5789, 0, 0.3892], ["P", "2a", 0.0808, 0, 0.4247], ["P", "2a", 0.4724, 0, 0.9547], ["P", "2a", 0.7988, 0, 0.6075], ["P", "4b", 0.018, 0.2535, 0.5199], ["P", "4b", 0.0679, 0.2624, 0.9092], ["P", "4b", 0.2573, 0.3433, 0.0419], ["P", "4b", 0.3245, 0.2651, 0.4191]], "relaxed_in": "r²SCAN", "starting_structure": "a calculated one from the Open Quantum Materials Database"}, "ground_state": {"method": "r²SCAN", "program": "dft", "energy_above_hull_meV_per_atom": 22, "magnetic_order": "none"}, "notes_on_the_results": {"notes": ["No polarisation or barrier is given. The reference is a non-polar structure halfway to the reversed crystal, but it has no gap, or one under 0.15 eV, in r²SCAN (whose gaps are usually too narrow). Each atom is taken straight to a nearby place of its kind in the reversed copy, so routes on which a group turns far, and most on which layers slide, aren't tried.", "Another reference, in space group C2/m, lies 149 meV per atom above the crystal. It gives no polarisation, since it has no gap, or one under 0.15 eV, in r²SCAN (whose gaps are usually too narrow).", "With no path to it, a reference this high says little of how firmly the crystal is polar, and no depth is given for the polar well.", "A far one, in space group C2/m, lies 149 meV per atom above the crystal. It gives no polarisation, since it has no gap, or one under 0.15 eV, in r²SCAN (whose gaps are usually too narrow).", "The remaining notes are on the crystal's structure and ground state.", "At its size, the gap in r²SCAN is typically 20 to 40% too narrow, by our tests, and can be under half the real one."]}, "run_times": {"this_property": ["r²SCAN relaxation, 8 runs (14 atoms): from 9 s (72 k-points, 8 steps) to 24 s (392 k-points, 5 steps) on 16 vCPUs (AMD EPYC), summing to 1.9 min.", "r²SCAN single point, 3 runs (14 atoms): from 10 s to 14 s (both of those: 392 k-points) on 16 vCPUs (AMD EPYC), summing to 38 s.", "The learned potential PET-OMat, screening of polarisation-switching paths (14 atoms, 2 paths): 27 s on 4 vCPUs (AMD EPYC).", "Together these used 42 vCPU-minutes."]}}